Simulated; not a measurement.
{"formula": "ScZrZnAl", "space_group": "P4mm", "property": "optical response and colour of a metal", "method": {"name": "r²SCAN", "program": "dft", "known_error": "In our tests on 21 metals, its reflectance near 633 nm missed the measured one by 4 percentage points in the median, but by 19 to 28 in copper, TiN and AuAl₂, and in an earlier test by 38 in VN."}, "notes": ["The spectrum is that of independent particles, without local fields or spin–orbit coupling. The free electrons' damping isn't calculated, but taken as 0.1 eV. The transitions between bands are smeared by 0.1 eV, and their lifetimes, which would smooth peaks and dips, are left out.", "A reflectance is a flat surface's at normal incidence, and the colour is that of its mirror reflection in daylight. They and ε are means over polarisations. The film is free-standing and has that mean ε, and the sunlight is AM1.5G. The sphere is far smaller than the wavelength, and a value for a range is a mean over photon energy.", "These are the figures of the magnetic order that is given, and can change much with that order. The plasma energy and colour can be far off if the moments are false.", "The lowest plasmon is taken as the first energy at which ε₁ rises through zero with an ε₂ under 2, or under 5 if that zero is sharp. The strongest peak of energy loss can lie far higher. Over 8 eV ε₁ often grazes zero, so the plasmon can be many eV wide, and another zero could have counted. Its energy hasn't been tested against measurement."], "caution": "The crystal's structure or ground state is in some doubt; see the notes after the results.", "structure": {"cell": {"a": 3.3, "c": 6.882}, "sites": [["Sc", "1a", 0, 0, 0], ["Zr", "1a", 0, 0, 0.4831], ["Zn", "1b", 0.5, 0.5, 0.233], ["Al", "1b", 0.5, 0.5, 0.7428]], "relaxed_in": "r²SCAN", "starting_structure": "a calculated one from the Alexandria database"}, "values": {"unscreened_plasma_energy_of_free_electrons_eV": 2.25, "least_unscreened_plasma_energy_over_polarisations_eV": 1.83, "polarisation_of_plasmon_and_onset": "across c", "lowest_plasmon_eV": 14.92, "interband_onset_eV": null, "reflectance_percent": {"450 nm": 56, "550 nm": 56, "633 nm": 57, "650 nm": 57}, "permittivity_at_633_nm": {"ε1": 2.8, "ε2": 27}, "interband_ε2": {"0.5 eV": 40, "0.75 eV": 30, "1 eV": 24, "1.25 eV": 30, "1.5 eV": 30, "2 eV": 27, "3 eV": 15, "5 eV": 5.5}, "colour_CIELAB": {"L*": 80, "a*": 0, "b*": 0, "C*": 1}, "sunlight_absorbed_by_an_opaque_piece_percent": 44, "daylight_through_a_10_nm_film_percent": 18, "width_of_hyperbolic_range_eV": 0.0, "absorption_of_a_small_sphere_in_water_um2_per_um3": {"400 to 700 nm": 13, "700 to 1350 nm": 3.7}, "mean_interband_ε2_from_800_to_2500_nm": 30}, "ground_state": {"method": "r²SCAN", "program": "dft", "energy_above_hull_meV_per_atom": 52, "magnetic_order": "ferromagnetic", "kind_of_order_is_decided_in_this_method": false}, "notes_on_the_results": {"notes": ["The free electrons' plasma energy is 2.25 eV (2.4 across c and 1.8 along c). The plasmon is given for light polarised across c, where the crystal conducts best. That polarisation's ε₁ first rises through zero at 0.32 eV, but with an ε₂ of 66 that is too damped to count as a plasmon. The lowest zero that is sharp, or has little loss, is the plasmon at 14.92 eV.", "Up to 8 eV, the mean ε₂ of the transitions between bands has local peaks of 31 at 1.6 eV and 12 at 6.9 eV. For light polarised across c, the ε₂ of the transitions between bands is already over 1 at 0.3 eV, the lowest energy that is looked at, so no onset is given. A clear window, in which it stays under 1 just above the plasmon, is looked for only where the plasmon lies under 5 eV.", "At 633 nm, depending on the polarisation, it reflects 55% across c and 60% along c, a contrast of 5 points.", "The absorption of a small sphere of it in water has no strong, clear peak between 0.5 and 5 eV, but rises to 84 μm² per μm³ by 5 eV. The sphere's plasmon needs ε₁ near −3.5 and a small ε₂.", "From 1.96 eV to 2.34 eV, ε₁ is negative for one polarisation and positive for another, and that is the widest of several such stretches. But to count as hyperbolic it has to be larger in size than ε₂ in both, and no such range is 0.05 eV wide. Within that stretch it comes nearest at 2.10 eV, where ε is 1.9 + 25i across c and −2.0 + 26i along c.", "The remaining notes are on the crystal's structure and ground state.", "The magnetic order is undecided, since the lowest states are too close to rank with confidence. DFT often gives a metal weak moments that the real one lacks, so this one's may not be real."]}, "run_times": {"this_property": ["r²SCAN single point with independent-particle optics (4 atoms, 2,744 k-points, 53 bands, k·p interpolation between the k-points, spin-polarised): 98 s on 4 vCPUs (AMD EPYC)."]}}